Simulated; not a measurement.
{"formula": "Bi2Si3O9", "space_group": "P6_3/m", "property": "band gap", "method": {"name": "HSE06, without phonons or spin–orbit coupling, but for the values that name the coupling", "program": "dft", "known_error": "In our tests on 56 compounds of Tl, Pb or Bi, HSE06 without spin–orbit coupling missed the measured gap by 0.5 eV on average, and was usually too wide."}, "notes": ["The change that spin–orbit coupling makes to the gap is from HSE06 made self-consistent with it.", "In our tests on 16 gaps under 4 eV, HSE06 with the coupling was 0.2 eV narrower than measured on average, and it can be 1 eV narrower in an ionic crystal."], "structure": {"cell": {"a": 6.844, "c": 9.509}, "sites": [["Bi", "4f", "1/3", "2/3", 0.0253], ["Si", "6h", 0.2793, 0.0653, 0.25], ["O", "6h", 0.0565, 0.8102, 0.25], ["O", "12i", 0.0787, 0.6632, 0.6086]], "relaxed_in": "r²SCAN", "starting_structure": "a calculated one from the Materials Project"}, "values": {"band_gap_eV": 5.09, "gap_type": "direct", "valence_top_at": "Γ", "conduction_bottom_at": "Γ", "least_direct_gap_eV": 5.09, "band_gap_with_spin_orbit_eV": 4.79, "least_direct_gap_with_spin_orbit_eV": 4.79}, "ground_state": {"method": "r²SCAN", "program": "dft", "energy_above_hull_meV_per_atom": 3, "band_gap_eV": 4.3, "band_gap_with_spin_orbit_eV": 3.99, "magnetic_order": "none"}, "run_times": {"this_property": ["HSE06 single point (28 atoms, 18 k-points): 63 s on 16 vCPUs (Intel Xeon).", "HSE06+SOC single point (28 atoms, 18 k-points): 3.1 min on 16 vCPUs (AMD EPYC).", "Together these used 66 vCPU-minutes."]}}